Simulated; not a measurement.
{"formula": "Cu2O", "space_group": "Fd-3m", "property": "spin–orbit splittings at the band edges", "method": {"name": "r²SCAN with spin–orbit coupling", "program": "dft", "known_error": "In our tests on 11 semiconductors with no atom heavier than tellurium, r²SCAN's split-off energies were typically 5% under the measured ones (in Carrier and Wei, arXiv:cond-mat/0403409), while its gaps are usually too narrow, and its spin splittings have had only one test against measurement (Sakano et al., arXiv:1205.3005)."}, "notes": ["The bands, and so the gap, were made self-consistent with spin–orbit coupling, with no atom moved.", "The crystal has an inversion, which with time reversal keeps every level twofold, so no band's spins are split.", "The remaining notes are on the crystal's structure and ground state.", "r²SCAN binds monovalent Cu in oxides too weakly against divalent Cu and the metal, by about 0.1 eV for each Cu atom in our test against measurement. So it makes Cu₂O unstable against CuO and Cu, though the real one is stable.", "r²SCAN puts Cu's and Ag's filled d levels too high, so such a compound's gap is typically 0.8 to 1.5 eV too narrow, and can close."], "caution": "The crystal's structure or ground state is in some doubt; see the notes after the results.", "structure": {"origin_choice": 2, "cell": {"a": 8.374}, "sites": [["Cu", "16c", 0, 0, 0], ["O", "8a", 0.125, 0.125, 0.125]], "relaxed_in": "r²SCAN", "starting_structure": "a calculated one from the Open Quantum Materials Database"}, "values": {"r²SCAN_gap_without_the_coupling_eV": 1.28, "r²SCAN_gap_with_the_coupling_eV": 1.2, "valence_top_at": "Γ", "conduction_bottom_at": "Γ", "valence_split_off_energy_eV": 0.12, "valence_spin_splitting_meV": 0, "valence_spin_splitting_coefficient_α_eV_Å": 0, "conduction_spin_splitting_meV": 0, "conduction_spin_splitting_coefficient_α_eV_Å": 0}, "measured": ["Measured on Cu2O (cuprite, Pn-3m): band gap 2.17 eV.", "Measured on Cu2O (Pn-3m): band gap 2.1 eV (298 K).", "Measured on Cu2O (phase not stated): band gap 2.1 eV (298 K, from conductivity slope or optical absorption edge, not stated which)."], "ground_state": {"method": "r²SCAN", "program": "dft", "energy_above_hull_meV_per_atom": 241, "magnetic_order": "none"}, "notes_on_the_results": {"notes": ["Without the coupling, the valence edge at Γ is a threefold level. With it, the edge there is twofold, counting spins, and a fourfold level lies 116 meV lower, which is the split-off energy. The coupling has the reverse of its sign in p orbitals, so papers often give this energy a minus sign.", "Without the coupling, the conduction edge isn't a threefold level that lies clear of the other bands, so it gets no split-off energy.", "The remaining notes are on the crystal's structure and ground state.", "Another structure of this formula, a measured one (COD 9007497) in space group Pn-3m, lies 215 meV per atom below the crystal."]}, "run_times": {"this_property": ["r²SCAN+SOC single point with band energies (6 atoms, 4×4×4 k-mesh, with a search for the band edges over many further k-points): 4 s on 16 vCPUs (AMD EPYC)."]}}